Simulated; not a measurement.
{"formula": "Pd6B", "space_group": "C2/c", "property": "plasma frequency and Fermi velocity", "method": {"name": "r²SCAN", "program": "The DFT code and BoltzTraP2 26.3.1", "known_error": "In our tests on 28 metals, its plasma frequencies missed the measured ones by 13% in the median and were mostly too high, most of all in the magnets Fe and FeSn, at 1.7 and 2.6 times the measured."}, "notes": ["BoltzTraP2 interpolated the bands from 13340 irreducible k-points. The sums over the Fermi surface are at 300 K, without spin–orbit coupling. The plasma frequency is Drude's, unscreened. All electrons are taken to have one mean free path λ, which isn't calculated. Correlations that make electrons heavier are left out."], "values": {"plasma_frequency_eV": 5.18, "rms_fermi_velocity_1e5_m_per_s": 5.08, "resistivity_times_mean_free_path_1e-16_ohm_m2": 11.7, "lowest_plasma_frequency_eV": 4.96, "highest_plasma_frequency_eV": 5.32, "resistivity_times_mean_free_path_along_best_axis_1e-16_ohm_m2": 11.2, "resistivity_times_mean_free_path_along_worst_axis_1e-16_ohm_m2": 12.4}, "structure": {"cell": {"a": 4.942, "b": 8.535, "c": 9.442, "beta": 99.8}, "sites": [["Pd", "8f", 0.1171, 0.0823, 0.1226], ["Pd", "8f", 0.1278, 0.4122, 0.1221], ["Pd", "8f", 0.1285, 0.2469, 0.6224], ["B", "4e", 0, 0.5818, 0.25]], "relaxed_in": "r²SCAN", "starting_structure": "a calculated one from the Materials Project"}, "ground_state": {"method": "r²SCAN", "program": "dft", "energy_above_hull_meV_per_atom": 0, "magnetic_order": "none"}, "notes_on_the_results": {"notes": ["The plasma frequency is 5.32 eV along b, 5.24 at 6° from a and 4.96 at 6° from the normal to the ab plane, with a root mean square of 5.18. On their own k-mesh, these sums have 0.56 states per eV and atom at the Fermi level.", "The resistivity times λ is 11.2 × 10⁻¹⁶ Ω m² along b, 11.7 at 15° from a and 12.4 at 15° from the normal to the ab plane, with a harmonic mean of 11.7."]}, "run_times": {"this_property": ["r²SCAN single point with band energies, 42 runs (14 atoms, 256 k-points): from 19 s (bands at 113 k-points) to 47 s (bands at 702 k-points) on 16 vCPUs (AMD EPYC), summing to 23 min.", "BoltzTraP2, band interpolation and Boltzmann transport, 4 runs (14 atoms): from 10 s (14 bands, 113 irreducible k-points) to 44 s (15 bands, 2,289 irreducible k-points) on 4 vCPUs (AMD EPYC), summing to 86 s.", "BoltzTraP2, band interpolation and Boltzmann transport, 2 runs (14 atoms, 15 bands): 2.3 min (6,512 irreducible k-points) and 10 min (13,340 irreducible k-points) on 32 vCPUs.", "Together these used 13 vCPU-hours."]}}